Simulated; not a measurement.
{"formula": "La3YSb4", "space_group": "Cmmm", "property": "band gap", "method": {"name": "HSE06, without phonons or spin–orbit coupling, but for the values that name the coupling", "program": "dft", "known_error": "In our tests HSE06 closed several narrow gaps, of up to 0.3 eV, and an optical one of 0.75 eV. A zero can also be false where the real crystal has a lower symmetry."}, "values": {"band_gap_eV": 0.0, "band_gap_with_spin_orbit_eV": 0.0}, "structure": {"cell": {"a": 9.112, "b": 12.891, "c": 4.563}, "sites": [["La", "2a", 0, 0, 0], ["La", "4f", 0.25, 0.25, 0.5], ["Y", "2b", 0.5, 0, 0], ["Sb", "4h", 0.2588, 0, 0.5], ["Sb", "4i", 0, 0.2544, 0]], "relaxed_in": "r²SCAN+rVV10", "starting_structure": "a calculated one from the Alexandria database"}, "ground_state": {"method": "r²SCAN+rVV10", "program": "dft", "energy_above_hull_meV_per_atom": 12, "band_gap_eV": 0.0, "band_gap_with_spin_orbit_eV": 0.0, "magnetic_order": "none"}, "notes_on_the_results": {"notes": ["The valence and conduction bands overlap, by at least 0.46 eV.", "When HSE06 is made self-consistent with spin–orbit coupling, any gap is still under 0.05 eV."]}, "run_times": {"this_property": ["HSE06 single point with band energies (8 atoms, 54 k-points, bands at 2 k-points): 22 s on 16 vCPUs (AMD EPYC).", "HSE06+SOC single point (8 atoms, 54 k-points): 3.0 min on 16 vCPUs (AMD EPYC).", "Together these used 54 vCPU-minutes."]}}